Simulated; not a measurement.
{"material": "amorphous Ga₅₂Ge₂₈W₂₀ oxide", "nominal_atomic_percent": {"Ga": 17.69, "Ge": 9.52, "O": 65.99, "W": 6.8}, "how_its_cells_were_made": "The learned potential PET-MAD-S 1.6 cooled 6 melts of about 102 atoms (starting temperature 3200 to 3800 K) at 70 to 83 K/ps, with its pressure corrected to DFT's, to 45% of their starting temperature, and then to 300 K in a few ps. VASP, in r²SCAN+rVV10 without spin, then relaxed each glass's atoms and volume at 0 K. Springs kept the hot anions from pairing. So fast a quench leaves more disorder than a real glass has, and the composition may really crystallise or unmix.", "cells": 6, "density": {"method": "The volume that VASP's r²SCAN+rVV10 gave after the learned potential's quench.", "known_error": "It was 4% from the measured density (root mean square) in 45 oxide glasses and dense films.", "caution": "Some of these results are doubtful; see the notes after them.", "g_per_cm3": 4.88, "notes_on_the_results": {"caution": ["In cell 1, 7.1% of the volume lies over 2.2 Å from any atom, where another cell of this glass has 1%. Such holes can put the density, the conductivity and the dielectric constants far under a dense film's."]}}, "thermal_conductivity": {"method": "Calculated by the harmonic theory of Allen and Feldman, in r²SCAN+rVV10 without spin, by our plane-wave PAW DFT code. That relaxed each cell's atoms again at its volume, to 0.003 eV/Å, and found its force constants by perturbation theory, at 500 eV and Γ. They were interpolated to 4×4×4 wavevectors, with the long-ranged forces of the Born charges. A mode's diffusivity sums its couplings to the others by the heat flux, and we gave that sum's delta function a Gaussian's standard deviation of 1 to 1.1 meV, which is four spacings of the lower half of the modes. The modes have Bose–Einstein statistics, and the structure is frozen at every temperature. Anharmonicity, the long free paths of sound waves, any electrons' heat and a film's interfaces are left out.", "known_error": "It usually reads low, and it failed its check on films. For about 55 bulk oxide glasses at room temperature, it gave a median 0.8 of the measured value, and 0.65 to 1.1 for eight in ten. About a quarter of those were measured as diffusivities, which we multiplied by our own heat capacities. For 19 oxide and nitride films the median was 0.8 too, but that range was 0.5 to 1.6, and it predicted the changes between one laboratory's films no better than assuming none. In–Zn and In–Ga–Zn oxides read 0.45 to 0.75, and no oxide of Hf or Zr could be checked. Other temperatures are nearly unchecked, and the cold values can be much lower still, as Si₃N₄'s was at 100 K.", "numerical_tests": "In tests on three to fourteen oxide cells each, other k-points, a higher cutoff or HSE06 moved the value at 300 K by under 2%. Twice the atoms moved Al₂O₃'s by 2%, and SiO₂'s by −1 ± 8%. VASP's force constants, with our own sum, agreed within 3% in two cells.", "cautions": ["Some of these results are doubtful; see the notes after them."], "at_300_k_w_per_m_k": 0.564, "its_standard_error_over_the_cells": 0.03, "by_cell_at_300_k_w_per_m_k": {"1": 0.482, "2": 0.547, "3": 0.654, "4": 0.561, "5": 0.613, "6": 0.526}, "thermal_diffusivity_at_300_k_mm2_per_s": 0.272, "by_temperature_w_per_m_k": {"100 K": 0.338, "150 K": 0.432, "200 K": 0.492, "250 K": 0.534, "300 K": 0.564, "400 K": 0.604, "500 K": 0.628, "600 K": 0.643}, "notes_on_the_results": {"cautions": ["In cell 2, some interpolated modes away from Γ are imaginary, and are left out."]}}, "minimum_thermal_conductivity": {"method": "Cahill and Pohl's formula, for comparison, with the speeds of sound from Voigt's averages of VASP's r²SCAN+rVV10 elastic constants. For those a learned potential proposed how the ions follow a strain.", "known_error": "For about 75 oxides and nitrides, the value at 300 K was a median 1.0 times the measured one, and 0.7 to 1.6 for eight in ten. Such cells' Young's moduli average about a fifth under the measured ones, so the speeds are probably a tenth low.", "longitudinal_and_transverse_speeds_km_per_s": [3.77, 2.19], "at_300_k_w_per_m_k": 0.72, "at_high_temperature_w_per_m_k": 0.77}, "thermodynamics": {"method": "Our harmonic sums over the same r²SCAN+rVV10 modes of our DFT code, at constant volume.", "known_error": "They weren't checked against measurements. They leave out anharmonicity, expansion, the glass transition and the configurational entropy.", "heat_capacity_j_per_g_k": {"100 K": 0.189, "150 K": 0.272, "200 K": 0.336, "250 K": 0.386, "300 K": 0.425, "400 K": 0.478, "500 K": 0.51, "600 K": 0.531}, "vibrational_entropy_at_300_k_j_per_k_and_mole_of_atoms": 20.1, "zero_point_energy_mev_per_atom": 74.9}, "vibrations": {"method": "Our sums over the same harmonic r²SCAN+rVV10 modes and Allen–Feldman diffusivities of our DFT code, with the cells pooled. A participation ratio is 1 where all atoms share a mode's energy equally.", "known_error": "They weren't checked against measurements. In four cells of various glasses, VASP's wavenumbers agreed within about 5 cm⁻¹ (root mean square). So small a cell describes the lowest band poorly, and overstates a localised mode's participation ratio.", "columns": ["per cent of the modes", "their mean diffusivity in mm²/s", "per cent of the conductivity at 300 K", "their mean participation ratio at Γ", "per cent of the infrared intensity at Γ, by the Born charges of every cell"], "by_wavenumber_per_cm": {"0 to 100": [11.0, 0.501, 27.6, 0.3, 0.8], "100 to 200": [18.3, 0.346, 30.9, 0.4, 3.3], "200 to 300": [16.9, 0.275, 21.2, 0.41, 8.7], "300 to 400": [12.1, 0.176, 8.8, 0.32, 8.1], "400 to 500": [8.5, 0.098, 3.0, 0.16, 8.8], "500 to 600": [8.7, 0.1, 2.6, 0.15, 13.0], "600 to 700": [5.4, 0.131, 1.7, 0.1, 13.9], "700 to 800": [6.0, 0.125, 1.4, 0.11, 15.8], "800 to 900": [7.3, 0.188, 2.0, 0.15, 20.6], "900 to 1000": [4.6, 0.133, 0.7, 0.1, 6.2], "1000 to 1100": [1.3, 0.015, 0.0, 0.03, 0.8]}}, "dielectric_response": {"method": "Perturbation theory in r²SCAN+rVV10 by our DFT code, on a shifted 2×2×2 mesh, with the ions' part from the harmonic modes at Γ. One soft mode can dominate that part in a cell, so these are medians over every cell.", "known_error": "These weren't themselves checked against measurements. In 356 oxide cells both constants were a median 2% above those of a method in VASP, whose static constant erred by about 25% against measured oxides. That one was 1.6 to 1.8 times too high for five of nine films with much La or Zr, and only 0.4 to 0.6 of the four highest measured constants, those of Nb₂O₅, SrTa₂O₆, LaLuO₃ and a bismuth borate.", "electronic_dielectric_constant": 3.16, "static_dielectric_constant": 9.61, "mean_born_charges_e": {"Ga": 3.04, "Ge": 3.4, "O": -1.77, "W": 4.58}}, "run_times": ["r²SCAN+rVV10 relaxation, perturbation theory with a field and Allen–Feldman sums in our DFT code, 6 runs (100 to 103 atoms): 575 to 779 s each on 16 vCPUs (AMD EPYC)."]}